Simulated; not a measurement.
{"formula": "CaEuAu2Ge2", "space_group": "Imm2", "property": "Mössbauer parameters", "of": {"nucleus": "151Eu"}, "method": {"name": "r²SCAN", "program": "dft", "known_error": "In our tests its isomer shifts missed 26 measured ones by 1.3 mm/s on average, of a range of 14."}, "notes": ["The parameters are for atoms at rest. Velocities are for the γ ray of 21.54 keV. The coupling is eQVzz, for the ground level's tabulated quadrupole moment Q of +903 mb (Stone, IAEA, INDC(NDS)-0833, 2021).", "The isomer shift is against EuF₃, from the density at the nucleus by a straight line that is fitted to the measured shifts of 26 sites. It spreads the shifts of Eu(II) about half as widely again as they are measured. For Eu(III) it has held only in oxides and a fluoride. Beside Cl and Br, r²SCAN left that ion partly divalent, and its shift 4 mm/s too low. We haven't compared this nucleus's calculated couplings with measured ones.", "Spin–orbit coupling is left out, which can move the gradients at and beside Eu and Au. In our tests it moved some heavy elements' by next to nothing, and Bi's in Bi₂Se₃ by over half.", "The gradients are those of the magnetic state, whose order, uneven filling of the orbitals or slight distortion can give a site a gradient or an asymmetry that the structure's symmetry forbids.", "In a metal, Eu that is really trivalent or of intermediate valence can come out too nearly divalent, with a shift that is several mm/s too low.", "The remaining notes are on the crystal's structure and ground state.", "r²SCAN puts Eu's filled 4f levels too high, which narrows the gap of a compound of divalent Eu or closes it, and its volume can be 5% too small.", "r²SCAN can choose the wrong magnetic order in a metal."], "structure": {"cell": {"a": 4.556, "b": 7.245, "c": 7.874}, "sites": [["Ca", "2a", 0, 0, 0], ["Eu", "2b", 0, 0.5, 0.0671], ["Au", "4d", 0, 0.2243, 0.3688], ["Ge", "4d", 0, 0.311, 0.6986]], "relaxed_in": "r²SCAN", "starting_structure": "a calculated one, made by putting other elements into a structure from the Materials Project or the Crystallography Open Database and relaxing it with the learned potential PET-OMat"}, "values": {"sites": {"Eu": {"isomer_shift_mm_per_s": -9.1, "quadrupole_coupling_mm_per_s": 3.68, "Vzz_1e21_V_per_m2": 2.93, "asymmetry": 0.02, "Vzz_axis": "along a"}}}, "ground_state": {"method": "r²SCAN", "program": "dft", "energy_above_hull_meV_per_atom": 7, "magnetic_order": "ferromagnetic"}, "notes_on_the_results": {"notes": ["No hyperfine field is given, since in our tests at Eu and Gd its contact part was 3 to 8 times the whole measured field."]}, "run_times": {"this_property": ["r²SCAN single point with electric field gradients, 2 runs (6 atoms, spin-polarised): 67 s (1,440 k-points) and 3.1 min (3,456 k-points) on 16 vCPUs (Intel Xeon)."]}}